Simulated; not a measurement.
{"formula": "SrY5Se6", "space_group": "C2/m", "property": "orbital make-up of the electronic states", "method": {"name": "r²SCAN+rVV10, with Löwdin's projections of the states", "program": "our DFT code", "known_error": "In our tests on 61 crystals, our DFT code and VASP agreed within 0.05 eV on a centre and 1 point on a share nine times in ten, but another choice of orbitals often changes a share by 10 to 60% of itself, and typically moves a centre by 0.1 eV, or by 0.3 for an early metal's d and 0.7 for a metal's p."}, "notes": ["Our DFT code projects the states on free atoms' orbitals, made orthogonal by Löwdin's method, and our own script averages over energy, so counts and shares are approximate.", "A shell's centre is the mean energy of the middle 80% of its filled states, over all its element's atoms, and its marks are the means around their 10% and 90% points. Its count includes its share of the bonds, so a formally empty shell has one too.", "Energies are from the Fermi level, and states are counted down to −17 eV. A shell may have gaps between its marks, so its centre is a mean and needn't be a level. Weight in a distant band can pull a mark far out, and the centre too.", "Densities of states are of both spins, and are converged to about 5%, except beside narrow peaks and in dips. Those at the Fermi level are averaged over about 0.1 eV, so beside a steep edge they take in its tail.", "The rest of the states lies in shells that aren't named, such as most elements' outer s, or in no orbital, as between the atoms. Most metals' empty p shells aren't projected on, so their neighbours' counts and shares take in part of that weight.", "The empty d shell of Sr is projected on for the shares, and not for the counts.", "The d shells of Sr and Y are wide enough to take in part of the neighbours' states, so their weight in the filled states and at the Fermi level can be too high.", "These states are calculated without spin–orbit coupling, which would split Se 4p."], "structure": {"cell": {"a": 7.087, "b": 12.318, "c": 7.13, "beta": 109.48}, "sites": [["Sr", "2a", 0, 0, 0], ["Y", "2d", 0, 0.5, 0.5], ["Y", "4g", 0, 0.333, 0], ["Y", "4h", 0, 0.1613, 0.5], ["Se", "4i", 0.2583, 0, 0.7491], ["Se", "8j", 0.2433, 0.3289, 0.7427]], "relaxed_in": "r²SCAN+rVV10", "starting_structure": "a calculated one from the Alexandria database"}, "values": {"filled_shells": {"Y 4d": {"electrons_per_atom": 2.2, "centre_eV": null, "lower_mark_eV": null, "upper_mark_eV": -0.3}, "Se 4p": {"electrons_per_atom": 4.7, "centre_eV": -5.13, "lower_mark_eV": -6.3, "upper_mark_eV": -4.2}}, "states_at_the_fermi_level_per_eV_per_atom": 0.44, "mean_states_per_eV_per_atom_in_ranges_from_the_fermi_level": {"−1.5 to 0 eV": 0.26, "−0.3 to 0 eV": 0.38, "0 to 0.3 eV": 0.46, "0 to 1.5 eV": 0.66}, "shares_at_the_fermi_level_percent": {"Y 4d": 78, "Se 4p": 8, "Sr 4d": 6, "the rest": 7}, "states_at_the_fermi_level_per_eV_per_atom_of_its_element": {"Sr 4d": 0.32, "Y 4d": 0.82, "Se 4p": 0.07}}, "ground_state": {"method": "r²SCAN+rVV10", "program": "our DFT code", "energy_above_hull_meV_per_atom": 23, "magnetic_order": "none"}, "notes_on_the_results": {"notes": ["Part of Y 4d lies far down, among the s bands, which pull its lower mark down to −10.8 eV, and can pull its centre too, which comes out at −3.75 eV, so neither is given as a value.", "Within 1.5 eV of the Fermi level the density of states, per eV and atom and averaged over about 0.1 eV, is highest (0.93) at the upper end of that range. Within 1.5 eV of the Fermi level it is lowest (0.11) at the lower end of that range."]}, "run_times": {"this_property": ["Our DFT code, r²SCAN+rVV10 single point with density of states, 2 runs (12 atoms, 6×6×6 k-mesh, 1,210-point k-mesh for the density of states): 83 s to 1.8 min each on 16 vCPUs (Intel Xeon).", "Of these, the runs added for the analysis of the shells (methods run: r²SCAN+rVV10) used 28 vCPU-minutes.", "Of these, the runs added for the analysis of the Fermi level (methods run: r²SCAN+rVV10) used 22 vCPU-minutes.", "A calculation may also rest on runs that weren't added for it."]}}